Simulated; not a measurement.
{"material": "amorphous Al₆₁Ge₃₄B₅ oxide", "family": "silicate glasses and oxynitrides", "design": {"base": "Al", "second": "Ge", "second_percent": 34, "third": "B", "third_percent": 5, "fourth": null, "fourth_percent": 0, "nitrogen": 0}, "nominal_atomic_percent": {"Al": 22.85, "B": 1.87, "Ge": 12.73, "O": 62.55}, "method": "One cell of this glass, which learned potentials quenched from the melt and DFT then relaxed. One cell's values scatter about the glass's. Springs kept the hot anions from pairing. So fast a quench leaves more disorder than a real glass has, and the composition may really crystallise or unmix. VASP then calculated the cells in r²SCAN+rVV10 at one k-point, without spin. A cell counts as relaxed if no force is over 0.15 eV/Å. A learned potential proposes how the ions follow a strain or a field, and directions in which it slides are pinned. That can leave one cell's modulus a fifth too high. The moduli are Voigt's averages, an upper bound. Neighbours are counted within 1.32 times the cation's usual distance to its three nearest anions, and their means are over the cations. The mean bond length averages each kind of bond's median. The formation energy is from the elements' crystals and molecules, whose runs had their own cutoff and k-meshes, with no correction. The electrons' responses are plain r²SCAN's. The spectrum is of independent electrons on a finer mesh, with the empty bands raised by HSE06's shift. Tauc's line is fitted where α is 30,000 to 200,000 per cm, and no gap is given where it ends well below the cells' lowest transitions. The index is at 633 nm, from ε∞ in a finite field, with that spectrum's dispersion.", "check_against_measurements": {"summary": "Against measurements on dense films and bulk glasses of oxides and oxynitrides, this method's mean error, and its root-mean-square error in a change, were: density 1% low and 5% (45 cases); Young's modulus 18% low and 21% (29 cases); index 1% high and 3% (34 cases); dielectric constant κ 3% low and 37% (76 cases); Tauc gap 13% low and 23% (31 cases, and 1 with no value). Over amorphous materials of all sorts, they were 1% high and 2% for 50 bond lengths, and 1% high and 13% for 53 coordination numbers. No formation energy or thermal conductivity was compared.", "properties": {"density": {"bar": "met", "least_change_taken_as_resolved": "12%"}, "Young's modulus": {"bar": "missed, with an error in a change of 21% (23% among films), against a bar of 11% and 64% for predicting no change", "least_change_taken_as_resolved": "26%"}, "refractive index": {"bar": "missed, with an error in a change of 4.1% among films, against a bar of 3.5% and 19% for predicting no change", "least_change_taken_as_resolved": "7%"}, "dielectric constant κ": {"bar": "missed, with an error in a change of 37% (45% among films), against a bar of 15% and 90% for predicting no change", "least_change_taken_as_resolved": "45%"}, "Tauc gap": {"bar": "missed, with an error in a change of 23%, against a bar of 9% and 39% for predicting no change", "least_change_taken_as_resolved": "26%"}, "mean bond length": {"bar": "missed, with an error in a change of 2.7% among films, against a bar of 2% and 22% for predicting no change", "least_change_taken_as_resolved": "4%"}, "mean coordination number": {"bar": "missed, with an error in a change of 13% (15% among films), against a bar of 10% and 69% for predicting no change", "least_change_taken_as_resolved": "17%"}}}, "atoms_in_the_cell": {"Al": 22, "B": 2, "Ge": 13, "O": 62}, "density_g_per_cm3": 3.525, "youngs_modulus_gpa": 103.5, "mean_coordination": 4.378, "mean_bond_length_angstrom": 1.779, "formation_energy_ev_per_atom": -2.569, "bulk_modulus_gpa": 77.289, "shear_modulus_gpa": 40.531, "failures": [], "structure_from_the_learned_potential": {"cubic_cell_side_angstrom": 10.667, "positions_angstrom": {"Al": [[7.972, 10.159, 4.455], [5.058, 0.143, 4.327], [4.966, 3.737, 0.378], [6.76, 6.434, 0.07], [10.401, 3.764, 8.624], [5.35, 7.77, 2.88], [7.109, 2.427, 5.493], [4.191, 5.716, 4.393], [8.11, 10.617, 9.166], [5.705, 8.824, 10.566], [1.934, 0.103, 4.797], [2.07, 1.992, 7.108], [0.989, 3.889, 0.963], [2.668, 4.524, 9.11], [2.752, 6.642, 6.663], [2.835, 2.785, 3.758], [7.354, 6.93, 5.193], [8.437, 10.053, 1.097], [1.727, 1.447, 1.695], [4.112, 3.625, 6.257], [6.474, 8.026, 7.904], [9.012, 9.267, 6.833]], "B": [[1.965, 7.914, 4.276], [5.274, 2.881, 3.527]], "Ge": [[9.75, 7.366, 0.237], [1.089, 5.477, 4.231], [10.045, 6.412, 6.484], [2.91, 10.457, 9.784], [9.492, 5.313, 2.419], [7.024, 3.79, 2.147], [6.084, 2.512, 8.464], [7.613, 4.889, 7.268], [3.024, 6.117, 1.173], [9.979, 1.165, 6.642], [1.902, 7.649, 9.4], [3.729, 9.683, 7.072], [9.263, 2.385, 0.37]], "O": [[5.264, 8.947, 7.049], [6.696, 2.784, 3.722], [3.093, 3.384, 7.863], [2.682, 0.785, 0.454], [9.87, 4.275, 1.06], [2.575, 4.67, 4.034], [3.641, 4.833, 10.632], [9.455, 5.08, 7.621], [3.634, 10.539, 5.501], [7.074, 6.592, 6.993], [5.226, 3.386, 2.102], [8.958, 0.697, 10.638], [9.668, 9.048, 0.374], [7.797, 5.187, 2.83], [9.108, 3.089, 9.477], [1.564, 9.362, 9.585], [6.378, 4.798, 0.58], [1.697, 9.198, 4.239], [6.744, 4.196, 8.589], [7.764, 8.634, 5.401], [0.269, 2.124, 0.99], [7.86, 2.48, 1.412], [2.792, 2.579, 5.577], [3.063, 0.47, 8.052], [9.401, 10.465, 5.493], [1.04, 5.815, 6.067], [1.835, 1.189, 3.441], [7.2, 4.269, 5.748], [7.088, 9.846, 10.601], [4.045, 6.448, 2.571], [5.835, 6.722, 4.265], [1.064, 0.717, 6.186], [3.038, 7.279, 4.939], [0.395, 6.864, 9.834], [1.117, 4.026, 9.767], [8.181, 10.113, 2.768], [2.632, 8.319, 7.4], [2.466, 6.156, 8.419], [8.397, 6.503, 10.262], [4.984, 2.555, 9.809], [1.477, 5.511, 1.516], [9.012, 6.267, 5.116], [4.422, 9.665, 9.799], [4.004, 5.427, 6.24], [7.05, 1.136, 8.443], [1.05, 7.1, 3.663], [2.372, 3.085, 1.953], [5.52, 2.571, 6.74], [6.056, 7.662, 1.256], [0.411, 2.554, 7.541], [10.201, 7.977, 7.11], [3.046, 7.5, 0.128], [10.461, 4.496, 3.67], [4.447, 1.713, 3.637], [7.808, 9.1, 8.147], [6.646, 0.607, 5.013], [5.102, 9.397, 3.342], [8.755, 2.293, 6.144], [9.573, 0.056, 7.963], [9.755, 6.943, 1.968], [5.93, 7.396, 9.458], [4.715, 3.901, 4.407]]}}, "structure_relaxed_by_dft": {"cubic_cell_side_angstrom": 10.632, "positions_angstrom": {"Al": [[7.942, 10.11, 4.445], [5.038, 0.125, 4.315], [4.936, 3.711, 0.389], [6.735, 6.391, 0.048], [10.369, 3.762, 8.597], [5.333, 7.732, 2.862], [7.085, 2.41, 5.483], [4.179, 5.697, 4.379], [8.084, 10.563, 9.138], [5.668, 8.779, 10.522], [1.928, 0.119, 4.78], [2.075, 1.985, 7.097], [0.995, 3.885, 0.954], [2.671, 4.514, 9.078], [2.757, 6.614, 6.651], [2.824, 2.801, 3.754], [7.339, 6.881, 5.167], [8.401, 10.024, 1.088], [1.722, 1.453, 1.708], [4.103, 3.61, 6.243], [6.444, 7.983, 7.861], [8.982, 9.243, 6.813]], "B": [[1.959, 7.909, 4.253], [5.249, 2.849, 3.518]], "Ge": [[9.723, 7.342, 0.201], [1.072, 5.463, 4.228], [10.017, 6.397, 6.472], [2.912, 10.451, 9.778], [9.46, 5.303, 2.408], [6.995, 3.774, 2.155], [6.051, 2.481, 8.445], [7.587, 4.854, 7.255], [3.002, 6.122, 1.158], [9.956, 1.166, 6.63], [1.914, 7.67, 9.324], [3.72, 9.665, 7.076], [9.232, 2.391, 0.361]], "O": [[5.228, 8.873, 6.985], [6.677, 2.762, 3.721], [3.103, 3.368, 7.844], [2.751, 0.758, 0.539], [9.837, 4.258, 1.05], [2.564, 4.669, 4.02], [3.631, 4.826, 10.597], [9.428, 5.065, 7.607], [3.625, 10.51, 5.498], [7.066, 6.56, 6.967], [5.199, 3.356, 2.1], [8.907, 0.705, 10.598], [9.625, 9.027, 0.343], [7.765, 5.183, 2.837], [9.058, 3.096, 9.431], [1.547, 9.381, 9.58], [6.358, 4.766, 0.584], [1.756, 9.202, 4.139], [6.686, 4.179, 8.57], [7.741, 8.59, 5.386], [0.285, 2.112, 0.961], [7.844, 2.47, 1.427], [2.777, 2.577, 5.564], [3.058, 0.501, 8.038], [9.368, 10.436, 5.475], [1.044, 5.783, 6.069], [1.792, 1.231, 3.451], [7.174, 4.258, 5.719], [7.052, 9.798, 10.566], [4.019, 6.437, 2.57], [5.819, 6.687, 4.246], [1.072, 0.693, 6.188], [3.02, 7.26, 4.938], [0.412, 6.859, 9.763], [1.12, 4.018, 9.735], [8.165, 10.077, 2.761], [2.606, 8.295, 7.415], [2.477, 6.131, 8.389], [8.37, 6.469, 10.192], [4.953, 2.515, 9.795], [1.455, 5.512, 1.516], [9.004, 6.241, 5.083], [4.416, 9.629, 9.696], [4.008, 5.408, 6.22], [7.016, 1.104, 8.4], [1.002, 7.101, 3.693], [2.374, 3.094, 1.938], [5.504, 2.547, 6.711], [6.033, 7.612, 1.24], [0.418, 2.548, 7.526], [10.188, 7.97, 7.084], [3.052, 7.513, 0.117], [10.425, 4.464, 3.65], [4.424, 1.682, 3.63], [7.773, 9.055, 8.116], [6.621, 0.588, 5.008], [5.083, 9.358, 3.313], [8.728, 2.302, 6.139], [9.539, 0.051, 7.947], [9.705, 6.936, 1.944], [5.896, 7.354, 9.411], [4.685, 3.875, 4.39]]}}, "run_times": ["melt and quench on the learned potential PET-MAD-S 1.6 (with VASP's single points, to correct its pressure), 6 runs (96 to 104 atoms): 7,726 to 10,232 s each on 4 vCPUs (AMD EPYC).", "r²SCAN+rVV10 relaxation in VASP, 6 runs (96 to 104 atoms): 420 to 774 s each on 16 vCPUs (AMD EPYC, Intel Xeon).", "r²SCAN response to a field in VASP, 4 runs (96 to 104 atoms): 414 to 2,269 s each on 16 vCPUs (AMD EPYC, Intel Xeon).", "r²SCAN+rVV10 force constants in VASP, 4 runs (96 to 104 atoms): 928 to 1,164 s each on 16 vCPUs (AMD EPYC).", "r²SCAN+rVV10 elastic constants in VASP, 6 runs (96 to 104 atoms): 1,244 to 1,826 s each on 16 vCPUs (AMD EPYC, Intel Xeon).", "HSE06 levels in VASP, 4 runs (96 to 104 atoms): 101 to 277 s each on 16 vCPUs (AMD EPYC, Intel Xeon).", "r²SCAN optical spectrum in VASP, 4 runs (96 to 104 atoms): 363 to 626 s each on 16 vCPUs (AMD EPYC, Intel Xeon)."]}